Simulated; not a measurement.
{"formula": "ZnTa2O6", "space_group": "Imm2", "property": "spin–orbit splittings at the band edges", "method": {"name": "r²SCAN with spin–orbit coupling", "program": "dft", "known_error": "In our tests on 11 semiconductors with no atom heavier than tellurium, r²SCAN's split-off energies were typically 5% under the measured ones (in Carrier and Wei, arXiv:cond-mat/0403409), while its gaps are usually too narrow, and its spin splittings have had only one test against measurement (Sakano et al., arXiv:1205.3005)."}, "notes": ["The bands, and so the gap, were made self-consistent with spin–orbit coupling, with no atom moved.", "Coordinates of k are in the reciprocal axes of the conventional cell.", "The remaining notes are on the crystal's structure and ground state.", "In a wide-gap oxide of Ti, V, Nb, Ta, Mo or W, the gap in r²SCAN is typically 0 to 15% below the measured edge of absorption, by our tests."], "values": {"r²SCAN_gap_without_the_coupling_eV": 3.4, "r²SCAN_gap_with_the_coupling_eV": 3.34, "valence_top_at": "near k = (0, 0.29, 0)", "conduction_bottom_at": "near k = (0.03, 0, 0)", "valence_spin_splitting_meV": 3, "conduction_spin_splitting_meV": 18, "conduction_spin_splitting_coefficient_α_eV_Å": 0.29}, "measured": ["Measured on ZnTa2O6 (Pbcn): band gap 4.36 eV."], "structure": {"cell": {"a": 5.625, "b": 7.483, "c": 5.152}, "sites": [["Zn", "2a", 0, 0, 0], ["Ta", "4d", 0, 0.2562, 0.468], ["O", "2a", 0, 0, 0.6196], ["O", "2b", 0, 0.5, 0.352], ["O", "8e", 0.2277, 0.1842, 0.1815]], "relaxed_in": "r²SCAN", "starting_structure": "a calculated one from the Alexandria database"}, "ground_state": {"method": "r²SCAN", "program": "dft", "energy_above_hull_meV_per_atom": 47, "magnetic_order": "none"}, "notes_on_the_results": {"notes": ["Without the coupling, neither edge is a threefold level that lies clear of the other bands, so no split-off energy is given.", "Spins at the valence edge: the band's two branches lie 2.9 meV apart. The edge is a valley away from the k-points at which time reversal makes them meet, so it has no linear coefficient.", "Spins at the conduction edge: the band's two branches lie 18 meV apart. The edge lies 0.031 Å⁻¹ from Γ, where time reversal makes them meet, and 4.9 meV lower than the band there. Near Γ they part by 2αk, with a linear coefficient α of 0.29 eV Å along [1 0 0], 0.18 along [0 1 0], and next to nothing at right angles to both. The spins turn the opposite way to k as k goes round the point, in Dresselhaus's pattern. Their component along any one axis makes up at most 76% of their squared length, with each direction of k weighted by its splitting squared. But the spin–orbit field that splits the branches keeps less to one axis than the spins do, since they follow it more fully along some axes than along others. The field's share, which is the largest α² over the sum of α² along α's three principal axes, is 72%, and counts as the overall share. Rashba's pattern makes up 7% of the spins' squared length, with the same weights.", "The remaining notes are on the crystal's structure and ground state.", "The crystal lies 47 meV per atom above another structure of this formula, a measured one (COD 2002311) in space group Pbcn."]}, "run_times": {"this_property": ["r²SCAN+SOC single point with band energies (9 atoms, 75 k-points, with a search for the band edges over many further k-points): 15 s on 16 vCPUs (AMD EPYC)."]}}